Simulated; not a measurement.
{"fragment": "CH3CHCH2", "formula": "C3H6", "covered_by": "CO*, 10 in the cell, or 9.9 a nm²", "face": "Rh(111)", "about": "Part of a network of reactions for the thermal atomic layer deposition of Rh on itself. The slab was cut from the crystal at rev-vdW-DF2's lattice (a = 3.811 Å), and is 6.6 Å thick, with its lowest 50% of atoms held. In rev-vdW-DF2's tests of this slab with Cl, CO and an adatom, a finer k-mesh than the energies' moved an energy of adsorption by up to 0.01 eV (0.6%), a wider cell (where the site was the same) by 0.04 eV (2.1%), and more held layers by 0.06 eV (3.0%), where the percentages are of those energies' mean size. The clean slab has no moment in rev-vdW-DF2, but r²SCAN+rVV10 has a magnetic state that is 3 meV an atom lower, which isn't used.", "method": "Plane-wave PAW DFT in our DFT code. rev-vdW-DF2 made the structures and vibrations, from starts that learned potentials proposed, and r²SCAN+rVV10, optB88-vdW and RPBE are single points on those structures. optB88-vdW is close kin to rev-vdW-DF2, so their agreement shows little. RPBE has no dispersion, so it binds large fragments too weakly, to the slab and to each other. A star marks what is adsorbed. Energies are electronic, with no zero-point energy unless they say so. PET-MAD ran with D3 dispersion. The slab is Rh64, with its lowest 32 atoms held, in a cell of 1.01 nm² by 27.5 Å, with a dipole correction. Its k-mesh is 2×2 shifted for structures and 3×3 shifted for energies, which are extrapolated from a Gaussian smearing of 0.2 eV. Each energy had a search for lower electronic states. rev-vdW-DF2's also tested for a magnet, and the other methods have spin only where it found one. In a bond or a structure the slab's atoms are marked (s) and the layer's (l), and z is from the slab's highest atom under the layer alone. Atoms count as bonded within 1.22 times the sum of their covalent radii plus 0.1 Å, and hollows of different stacking aren't told apart. Wavenumbers are with the slab held still, so by the reduced mass the stretch of a bond to one of its atoms is too low, by up to about half where that atom is much the lighter. The layer is held still too, so the stretch of a heavy atom's bond to one of its light atoms can be several times too low. The layer's copies are spectators, and whatever the equation names is added to them. Every structure has that same count, which stay whole on the slab but are arranged anew, and its energy is taken against the layer alone, as its own search arranged it, which needn't be the lowest way. What is added can squeeze the spectators into the rest of a small cell, which can cost more than on a wide face at this coverage. Only a metal atom that is added, bare or in a complex, may bond to spectators, and not if one of its ligands is their like. Any other bond to one counts as another species, and so as another step. Whether such a layer would form, or last at a process's temperature, isn't tested here.", "the_layer_alone_in_rev-vdW-DF2": {"copies_by_their_bonds": {"C to 3 Rh": 6, "C to 2 Rh": 2, "C to 1 Rh": 2}}, "known_errors": ["Against 9 binding energies of H, O and small molecules on Ru, Rh and Ir, derived from measurements, the mean absolute error was 0.33 eV (29% of the mean size) in rev-vdW-DF2, 0.49 (43%) in r²SCAN+rVV10, 0.33 (29%) in optB88-vdW and 0.29 (25%) in RPBE. In rev-vdW-DF2, all of them were too strong. RPBE's error is mostly that of NH₃ and two alkanes, which it binds too weakly or not at all. In rev-vdW-DF2, 7 differences between them of over 0.2 eV (0.61 on average) were 25% off, and 100% had the right sign. So rev-vdW-DF2 missed our pass mark (0.2 eV and 25%, with differences under 50% off and 85% right in sign). Trends between faces are barely tested. No measured case had a halogen, a precursor or a large ligand, or was on Mo or a compound.", "That check is of clean faces. Among spectators only two values were checked, water's binding among O on Ru and CO's barrier to burning among O on Rh (with 0.44 of a layer, against the measured 0.5), and the mean absolute error was 0.18 eV (20% of the mean size) in rev-vdW-DF2, 0.33 (37%) in r²SCAN+rVV10, 0.18 (21%) in optB88-vdW and 0.27 (30%) in RPBE. These are too few for a pass.", "A lower arrangement may exist. A fragment that is no step's reactant has seldom had such a start.", "Of 161 random states and tops on covered faces, a search twice as long from another seed found one lower by over 0.1 eV for 29 (18%), by 1.12 eV at most, and only a higher one for 25. It found one for 1 of the 2 that had none.", "In 14 random cases with no spin in the narrower cells, VASP's r²SCAN+rVV10 gave the saddles' heights over their two ends within 0.008 eV of this program's on average (1.0% of their mean size), and 0.04 eV at worst."], "search": "The learned potential PET-MAD relaxed 56 starts, and then 32 changes to the lowest. Another learned potential relaxed the lowest again. DFT relaxed 6 of the proposed structures. The given state is from one that was taken from the path of a step.", "reaction": "CH3CHCH2(g) → CH3CHCH2*", "its_energy_eV": {"covered": {"rev-vdW-DF2": -0.43, "r²SCAN+rVV10": -0.78, "optB88-vdW": -0.3, "RPBE": 1.64, "range": "2.42 eV, 307% of their mean size (0.48 eV without RPBE)", "signs": "differ, but only by RPBE's"}, "clean": {"rev-vdW-DF2": -1.27, "r²SCAN+rVV10": -1.54, "optB88-vdW": -1.26, "RPBE": -0.29}}, "rise_from_the_clean_face_eV": {"rev-vdW-DF2": 0.84, "r²SCAN+rVV10": 0.77, "optB88-vdW": 0.96, "RPBE": 1.93, "range": "1.16 eV, 103% of their mean size (0.19 eV without RPBE)", "signs": "agree"}, "in_rev-vdW-DF2": {"bonded": "C to 1 Rh (×2)", "bonded_on_the_clean_face": "C to 1 Rh (×2)", "bonds_to_the_slab_Å": {"C1–Rh(s)": [2.22], "C4–Rh(s)": [2.37]}, "own_bonds_Å": {"C1–H2": 1.08, "C1–H3": 1.09, "C1–C4": 1.39, "C4–H5": 1.09, "C4–C6": 1.49, "C6–H7": 1.1, "C6–H8": 1.12, "C6–H9": 1.09}, "bader_charge_e": 0.26, "bader_charges_e": {"C1": -0.09, "H2": 0.11, "H3": 0.07, "C4": -0.06, "H5": 0.07, "C6": -0.0, "H7": 0.09, "H8": -0.01, "H9": 0.08}, "work_function_eV": {"the_layer_alone": 7.07, "with_it": 6.67}, "wavenumbers_cm-1": "140 173 183 209 257 278 364 457 732 875 919 956 985 1001 1156 1236 1340 1356 1380 1425 1496 2686 2979 3064 3072 3097 3207", "to_the_nearest_spectators_Å": ["H2–O(l) 2.16", "H9–O(l) 2.16", "H2–O(l) 2.19"], "structure_Å": "C1 0.00 0.00 2.26; H2 0.75 -0.73 2.54; H3 -1.03 -0.27 2.49; C4 0.34 1.35 2.25; H5 1.39 1.62 2.39; C6 -0.67 2.38 2.60; H7 -0.28 3.04 3.39; H8 -0.88 3.12 1.78; H9 -1.62 1.94 2.91; Rh(s) 0.28 0.38 0.09; O(l) 0.50 -2.87 2.53; O(l) -3.54 1.05 2.46; O(l) 2.87 -1.26 2.51"}, "run_times": ["a search for a fragment's layers with the learned potential PET-MAD (104 atoms): 1,546 s on 16 vCPUs (AMD EPYC).", "anneals by molecular dynamics, and relaxations with a learned potential, and not DFT (84 atoms): 80 s on one shared H100.", "relaxations with a learned potential, and not DFT, 2 runs (84 to 93 atoms): 2 s each on one shared H100.", "rev-vdW-DF2 relaxation of a slab in our DFT code, 11 runs (84 to 93 atoms): 51 to 578 s each on 16 vCPUs (AMD EPYC, Intel Xeon).", "rev-vdW-DF2 single point on a slab in our DFT code, with a search for lower electronic states, 4 runs (84 to 93 atoms): 37 to 697 s each on 16 vCPUs (AMD EPYC, Intel Xeon).", "a search for a fragment's poses with the learned potential PET-MAD (73 atoms): 156 s on 16 vCPUs (AMD EPYC).", "a search for a fragment's poses among spectators with the learned potential PET-MAD (93 atoms): 231 s on 16 vCPUs (AMD EPYC).", "r²SCAN+rVV10 single point on a slab in our DFT code, with a search for lower electronic states, 2 runs (84 to 93 atoms): 211 to 322 s each on 16 vCPUs (AMD EPYC).", "optB88-vdW single point on a slab in our DFT code, with a search for lower electronic states, 2 runs (84 to 93 atoms): 70 to 100 s each on 16 vCPUs (Intel Xeon).", "RPBE single point on a slab in our DFT code, with a search for lower electronic states, 2 runs (84 to 93 atoms): 49 to 68 s each on 16 vCPUs (AMD EPYC).", "rev-vdW-DF2 force constants of an adsorbate by finite differences in our DFT code, 2 runs (93 atoms): 528 to 1,922 s each on 16 vCPUs (AMD EPYC, Intel Xeon)."]}